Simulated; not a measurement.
{"formula": "Rb2NbNiS4", "space_group": "Fddd", "property": "magnetic ground state among collinear orders", "method": {"name": "r²SCAN+rVV10", "program": "dft", "known_error": "On insulators without a U in our tests, it told rightly whether a magnet has a net moment or is an antiferromagnet in 124 of 135, missed measured ordered moments by 0.4 μB on average, and gave an order to 9 of 22 that really have none. Its competing phases and elements may have used any of our builds. Put on one zero, their energies agreed within 0.13 meV per atom in nine of ten, but about one magnetic run in fifty ended in another state."}, "notes": ["The moments are spins alone, and a site's is that within a sphere whose radius is about 0.4 of its atom's shortest bond.", "r²SCAN's large moments can open a gap in a chalcogenide or pnictide of Fe, Co or Ni that is really a metal, as FeSe is, though a real gap may also be over twice as wide."], "caution": "Some of these results are doubtful; see the notes after them.", "values": {"magnetic_order": "antiferromagnetic", "kind_of_order_is_decided_in_this_method": true, "net_moment_μB_per_formula_unit": 0.0, "site_moments_μB": {"Ni": [0.83, -0.83], "Nb": [0.05, -0.05], "S": [0.03, -0.03]}, "list_of_orders": [{"order": "the ground state's order (spins opposed in all of the Ni–Ni pairs at 5.55 Å, 1/4 at 6.94 Å and half at 7.15 Å)", "energy_meV_per_magnetic_atom": -0.1}, {"order": "spins opposed in all of the Ni–Ni pairs at 5.55 Å, 3/4 at 6.94 Å and half at 7.15 Å", "energy_meV_per_magnetic_atom": 0.0}, {"order": "parallel spins", "energy_meV_per_magnetic_atom": 0}, {"order": "spins opposed in none of the Ni–Ni pairs at 5.55 Å, half at 6.94 Å and none at 7.15 Å", "energy_meV_per_magnetic_atom": 0.1}]}, "structure": {"origin_choice": 2, "cell": {"a": 5.549, "b": 13.234, "c": 23.719}, "sites": [["Rb", "16g", 0.125, 0.125, 0.4475], ["Ni", "8a", 0.125, 0.125, 0.125], ["Nb", "8b", 0.125, 0.125, 0.625], ["S", "32h", 0.1227, 0.2783, 0.3207]], "relaxed_in": "r²SCAN+rVV10", "starting_structure": "a calculated one, made by putting other elements into a structure from the Materials Project or the Crystallography Open Database and relaxing it with the learned potential PET-OMat"}, "ground_state": {"method": "r²SCAN+rVV10", "program": "dft", "energy_above_hull_meV_per_atom": 27}, "notes_on_the_results": {"notes": ["By their coarse meshes of k-points, the list's energies can be several meV off.", "Spins are opposed in all of the Ni–Ni pairs at 5.55 Å and in 1/4 at 6.93 Å. The spins form (111) layers 1.2 to 3.8 Å apart, two up and two down.", "This is the lowest state found from seven collinear starts. The list's distances and energies, per Ni, are from rougher runs with fewer k-points, on the structure relaxed from parallel spins. With the two compared states relaxed and with the full k-points, this state lies 4.2 meV per Ni below parallel spins. The list leaves out further states, from +0.1 up.", "In its magnetic order, a distortion strains the crystal by up to 0.3% and shifts atoms by up to 0.05 Å, which is averaged out in the structure that is given."]}}